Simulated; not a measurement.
{"formula": "La6PtSe3S2", "space_group": "C2/m", "property": "relaxed structure and formation energy", "method": {"name": "r²SCAN+rVV10", "program": "dft"}, "notes": ["A learned potential took the relaxation's first steps, and DFT finished it. No distortion of lower symmetry was looked for, except any that an order of spins or orbitals brings, so the crystal may be unstable against one.", "The values with spin–orbit coupling rest on a further run, with no atom moved. All the others leave it out.", "The hull is built from a list of measured and predicted phases of these elements, in the same method. Most of those were relaxed by a learned potential and then loosely by DFT, which in a few left the potential's cell as it was.", "In our tests the cohesive energies of 22 transition metals missed by 0.4 eV per atom on average, and a compound carries its elements' errors in proportion.", "The states at the Fermi level are averaged over about 0.1 eV.", "A label such as La1 counts that element's sites, in the structure's order.", "The formation energy is relative to double hcp La, fcc Pt, trigonal Se and orthorhombic S₈.", "Our list of phases has no other structure of this formula, so none was compared."], "values": {"formation_energy_eV_per_atom": -2.148, "energy_above_hull_meV_per_atom": 19, "cohesive_energy_eV_per_atom": 5.96, "band_gap_eV": 0.0, "states_at_fermi_level_per_eV_per_atom": 0.5, "unenhanced_sommerfeld_coefficient_mJ_per_K2_per_mol_of_atoms": 1.17, "density_g_per_cm3": 6.76, "volume_Å3_per_atom": 27.21, "magnetic_order": "none", "formation_energy_with_spin_orbit_eV_per_atom": -2.145, "band_gap_with_spin_orbit_eV": 0.0, "states_at_fermi_level_with_spin_orbit_per_eV_per_atom": 0.45, "dimensions_of_bonding": 3, "is_polar": false, "nearest_neighbours_Å": {"La–Pt": 2.9, "La–S": 2.93, "La–Se": 3.03}, "neighbours": {"La1": "2 S at 2.94 Å, 3 Se (1 at 3.03 and 2 at 3.06 Å) and 1 Pt at 3.07 Å", "La2": "3 S (2 at 2.93 and 1 at 2.96 Å) and 3 Se (2 at 3.05 and 1 at 3.09 Å) [LaS₃Se₃ octahedron]", "La3": "2 Pt at 2.90 Å, 1 S at 3.01 Å and 3 Se at 3.09 Å", "Pt": "6 La (4 at 2.90 and 2 at 3.07 Å) [octahedron]", "Se1": "6 La at 3.09 Å", "Se2": "6 La at 3.03 to 3.09 Å", "S": "6 La at 2.93 to 3.01 Å"}, "lowest_mixture_of_other_formulas": [{"formula": "La2SeS", "space_group": "R-3m", "share_of_atoms": 0.667, "formation_energy_eV_per_atom": -2.372, "structure_is_from": "Alexandria"}, {"formula": "LaPt", "space_group": "Cmcm", "share_of_atoms": 0.167, "formation_energy_eV_per_atom": -1.237, "structure_is_from": "the Materials Project"}, {"formula": "LaSe", "space_group": "Fm-3m", "share_of_atoms": 0.167, "formation_energy_eV_per_atom": -2.274, "structure_is_from": "the Materials Project"}], "energy_above_that_mixture_meV_per_atom": 19}, "structure": {"cell": {"a": 18.765, "b": 4.194, "c": 8.546, "beta": 103.82}, "sites": [["La", "4i", 0.1683, 0, 0.0927], ["La", "4i", 0.1694, 0, 0.5748], ["La", "4i", 0.4966, 0, 0.7631], ["Pt", "2a", 0, 0, 0], ["Se", "2c", 0, 0, 0.5], ["Se", "4i", 0.3343, 0, 0.1688], ["S", "4i", 0.3318, 0, 0.6657]], "relaxed_in": "r²SCAN+rVV10", "before_relaxation": {"source": "a calculated one from the Alexandria database", "space_group": "C2/m", "cell": {"a": 18.804, "b": 4.196, "c": 8.614, "beta": 103.82}, "sites": [["La", "4i", 0.1682, 0, 0.0935], ["La", "4i", 0.1699, 0, 0.574], ["La", "4i", 0.4966, 0, 0.7609], ["Pt", "2a", 0, 0, 0], ["Se", "2c", 0, 0, 0.5], ["Se", "4i", 0.3342, 0, 0.1688], ["S", "4i", 0.3323, 0, 0.6659]]}}, "notes_on_the_results": {"notes": ["Through its 3 Se and 2 S, La1 shares edges with 8 La, and corners with 9 La (La–S/Se–La 88 to 179°). Through its 3 Se and 3 S, La2 shares edges with 12 La, and corners with 6 La (La–S/Se–La 178 to 180°). Through its 3 Se and 1 S, La3 shares edges with 5 La, and corners with 10 La (La–S/Se–La 86 to 180°). That count leaves out Pt.", "No lower state came from starting with parallel or opposed spins."], "on_the_method": {"known_error": "On compounds with a large volume per atom in our tests, it missed measured formation enthalpies by 0.06 eV per atom and volumes by 1.7% on average. Its competing phases and elements may have used any of our builds. Put on one zero, their energies agreed within 0.13 meV per atom in nine of ten, but about one magnetic run in fifty ended in another state."}}, "run_times": {"relaxation_and_ground_state": ["The learned potential PET-MAD, first guess at the structure, which DFT may not use (12 atoms): 10 s on 4 vCPUs (AMD EPYC).", "r²SCAN+rVV10 single point (12 atoms, 36 k-points, spin-polarised): 38 s on 4 vCPUs (AMD EPYC).", "r²SCAN+rVV10 single point, 12 runs: from 8 s (12 atoms, 108 k-points, light settings) to 45 s (24 atoms, 60 k-points, spin-polarised, light settings) on 16 vCPUs (AMD EPYC), summing to 3.7 min.", "r²SCAN+rVV10 relaxation (12 atoms, 135 k-points, 6 steps): 24 s on 16 vCPUs (AMD EPYC).", "r²SCAN+rVV10 single point with band energies (12 atoms, 160 k-points, bands at 225 k-points): 18 s on 16 vCPUs (AMD EPYC).", "r²SCAN+rVV10 single point with density of states (12 atoms, 80 k-points, 640-point k-mesh for the density of states): 25 s on 16 vCPUs (AMD EPYC).", "r²SCAN+rVV10+SOC single point with density of states (12 atoms, 80 k-points, 640-point k-mesh for the density of states): 1.8 min on 16 vCPUs (AMD EPYC).", "Together these used 1.8 vCPU-hours."]}}